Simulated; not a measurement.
{"capacitor": "A film of tetragonal (P4mm) PbTiO₃ (001), 17 cation planes thick, ending in PbO, at −1% strain, between RuO₂-ended SrRuO₃(001) electrodes", "model": "It's a periodic stack at 0 K, which starts as one domain with abrupt, coherent interfaces, though the search may move their outermost anions. One slab of the electrode joins the film's top to the next image's bottom, which shorts the capacitor. The cell's area is 14.7 Å², each plane has 1 of the film's cations, and the electrodes are strained onto it. The strain is biaxial, and counted from the stress-free polar bulk. Below, the bulk is a crystal that is held at the film's lattice in the plane, and relaxed across it. All but three planes at each face of the film move sideways as one, so in its middle the octahedra can't tilt, nor the film polarise in its plane. Each electrode is centred on the fourfold axis of a simple perovskite's cell, and the stack is held to whatever symmetry it has.", "method": "Plane-wave PAW DFT in VASP 6.6.1 at 520 eV, with 6 irreducible k-points, Gaussian smearing of 0.15 eV and no spin. For each face the learned potential PET-MAD proposed structures, from the registries that keep a simple perovskite's fourfold axis, at one orientation of the electrode. The whole stack's atoms and its third cell vector were then relaxed in r²SCAN+rVV10, with PET-MAD proposing the steps. Every other method is a single point on that structure. A barrier is the distance from the Fermi level to the film's band edge, extrapolated to its outermost cations along the straight line of the electrostatic potential at its middle's atoms, whose slope is the field. In a polar (001) fluorite that line is fitted with a tail from each face, which falls to 31% a plane, so its field is the one that the middle would have without the faces' distortions. r²SCAN+rVV10's edges are those of a crystal that repeats the film's middle, on a Γ-centred mesh and without spin–orbit coupling. Each other method's edges are those, moved by its difference from r²SCAN+rVV10 in the bulk. r²SCAN+rVV10, PBEsol, LDA and RPBE, whose gaps are too small, are each self-consistent in the whole stack, as is TASK, whose gap is wider. The values with HSE06's edges keep r²SCAN+rVV10's potential and Fermi level in the stack. HSE06's shift of the bulk's edges is calculated with the PAW file Pb_d, and everything else with Pb_d_GW. The polarisation is the Berry phase of the crystal that repeats the middle, and the displacement field adds the electrons' response to the film's field, by PBEsol's optical permittivity. A layer's offset is null where it lacks a fifth or more of the bulk's anions. A contact is a pair within 1.2 times the sum of its covalent radii, and isn't a bond where anions lie between two metals.", "known_errors": "These ideal interfaces miss our marks against measured ones, which are rough, oxidised and full of defects. Our 52 barriers with HSE06's edges are a mean of 0.6 eV (28%) off, counting three that we couldn't calculate as wholly wrong, and their changes between electrodes 0.47 eV (94%), with 71% of signs right. In GaN the Fermi level always came out too near the valence band, by up to 1.2 eV. In our own tests, HSE06 in the whole stack differed from its edges alone by a mean of 0.15 eV, and by up to 0.7 (25%). An electrode twice as thick moved two stacks' barriers by up to 0.07 eV (3%), and Quantum ESPRESSO matched VASP's PBEsol barriers to a mean of 0.01 eV (under 1%). The barriers' changes on switching also miss our mark. Eight are a mean of 0.7 eV (130%) from measured ones, which is worse than guessing no change. SrRuO₃'s screening length on BaTiO₃ is 2.1 and 3.4 times two measured ones. An electrode twice as thick moved two stacks' changes by 0.05 eV (14 and 10%). Faces of nearly the same energy can have very different barriers, and the search can miss a lower one. Between HfO₂, Hf₀.₅Zr₀.₅O₂ and ZrO₂ on one electrode, beyond the usual shift between those films, 30% of the barriers differed by over 0.25 eV (14% of their mean), and the worst by 2.5 eV, which can reverse the change on switching. So such a difference may come from the face that was found, and not from the film or electrode.", "numerical_checks": "The relaxation took 9 DFT points, and left a largest force of 0.022 eV/Å. A single point with spin ended with moments of up to 1.67 µB, on Ru, and an energy 0.722 eV a cell lower. A finer k-mesh moves PBEsol's barriers by up to 0.074 eV (4.3% of its gap), and the voltage across the film from -1.321 to -1.225 V (by 7%). Spin moves r²SCAN+rVV10's barriers by up to 0.117 eV (5.7% of its gap), and the voltage across the film from -1.544 to -1.410 V (by 9%).", "doubts": ["Some of these results are doubtful; see the notes after them."], "the_film's_bulk": {"lattice": "held at the film's in the plane", "atoms_in_its_cell": 5, "that_cell's_r²SCAN+rVV10_edges_A": [3.84, 3.84, 4.298], "angles_deg": [90.0, 90.0, 90.0], "gaps_eV": {"r²SCAN+rVV10": 2.06, "PBEsol": 1.71, "LDA": 1.65, "RPBE": 1.8, "TASK": 2.57, "HSE06": 2.97}, "the_polar_phase's_r²SCAN+rVV10_polarisation_across_the_film_uC_per_cm2": 101.3, "its_PBEsol_optical_permittivity": 6.59}, "the_electrodes": {"crystal": "cubic perovskite SrRuO₃", "face": "RuO₂-ended SrRuO₃(001)", "r²SCAN+rVV10_bulk_a_b_c_A": [3.919, 3.919, 3.919], "principal_strains_to_fit_the_film_percent": [-2.0, -2.0], "atomic_planes": 7, "atoms_in_its_first_plane": {"Ru": 1, "O": 2}}, "on_switching": {"about": "The downward state is the upward one inverted. Each electrode keeps one registry in both polarities, but its bonding can change. The effective screening length is ε₀ times the barrier's change over the displacement field's, and is negative where that bonding outweighs the imperfect screening.", "either_electrode": {"electron_barrier_with_the_polarisation_pointing_away_less_towards_it_eV": {"r²SCAN+rVV10": 1.54, "PBEsol": 1.32, "LDA": 1.29, "RPBE": 1.38, "TASK": 1.75, "the_methods_agree_in_sign": "yes", "PBEsol_on_a_finer_k-mesh": 1.22, "r²SCAN+rVV10_with_spin": 1.41}, "r²SCAN+rVV10_effective_screening_length_A": 0.088}}, "polarised_upwards": {"outcome": "It stays polar, with 79% of the bulk's polarisation across its middle.", "between_the_outermost_cation_planes_A": 33.35, "barriers_at_the_bottom_and_top_eV": {"HSE06's edges on r²SCAN+rVV10's line-up": {"for_electrons": [1.97, 0.43], "for_holes": [0.93, 2.48]}, "r²SCAN+rVV10": {"for_electrons": [1.44, -0.11], "for_holes": [0.57, 2.11]}, "PBEsol": {"for_electrons": [1.1, -0.22], "for_holes": [0.55, 1.87]}, "LDA": {"for_electrons": [1.05, -0.24], "for_holes": [0.55, 1.83]}, "RPBE": {"for_electrons": [1.18, -0.2], "for_holes": [0.56, 1.94]}, "TASK": {"for_electrons": [1.72, -0.03], "for_holes": [0.8, 2.54]}, "PBEsol_on_a_finer_k-mesh": {"for_electrons": [1.08, -0.15], "for_holes": [0.57, 1.8]}, "r²SCAN+rVV10_with_spin": {"for_electrons": [1.32, -0.09], "for_holes": [0.68, 2.09]}}, "upward_field_in_the_film_MV_per_cm": {"r²SCAN+rVV10": -4.6, "PBEsol": -4.0, "LDA": -3.9, "RPBE": -4.1, "TASK": -5.2}, "r²SCAN+rVV10_in_the_middle": {"upward_polarisation_of_its_structure_at_no_field_uC_per_cm2": 80.3, "upward_displacement_field_uC_per_cm2": 77.6, "strain_across_the_film_percent": -2.9}, "r²SCAN+rVV10_cation_planes_from_the_bottom": {"height_A": [0.0, 1.98, 4.17, 6.16, 8.34, 10.33, 12.51, 14.5, 16.69, 18.68, 20.86, 22.85, 25.03, 27.02, 29.2, 31.17, 33.35], "cations'_offset_above_their_layer's_anions_A": [0.37, 0.3, 0.38, 0.31, 0.38, 0.31, 0.38, 0.31, 0.38, 0.31, 0.38, 0.31, 0.38, 0.31, 0.38, 0.3, 0.37], "that_offset_in_the_bulk_A": [0.55, 0.39, 0.55, 0.39, 0.55, 0.39, 0.55, 0.39, 0.55, 0.39, 0.55, 0.39, 0.55, 0.39, 0.55, 0.39, 0.55], "states_at_the_Fermi_level_per_eV_and_cation": [0.066, 0.013, 0.0014, 0.00035, 2.2e-05, 1.1e-05, 4.7e-07, 5.7e-07, 1.5e-07, 1.5e-06, 1.7e-06, 4.2e-05, 4.9e-05, 0.0014, 0.0027, 0.034, 0.12], "cations'_mean_Bader_charge_e": [1.46, 2.29, 1.43, 2.3, 1.43, 2.3, 1.43, 2.3, 1.43, 2.3, 1.43, 2.3, 1.43, 2.3, 1.43, 2.29, 1.42]}, "r²SCAN+rVV10_interfaces": {"bottom": {"outermost_cations_to_the_electrode's_first_plane_A": 2.39, "that_plane's_buckling_A": 0.13, "outermost_non-metals'_heights_beyond_those_cations_A": {"O": [0.37]}, "contacts_from_the_film_to_the_electrode": [{"pair": "O–Ru", "per_nm2": 6.8, "shortest_and_mean_A": [1.93, 1.93]}], "Bader_charge_of_the_electrode's_nearer_half_e_per_nm2": 0.31, "outermost_non-metals'_mean_Bader_charges_e": {"O": -1.08}, "search": "Of 2 structures relaxed on PET-MAD, no other was distinct and low enough to try in DFT."}, "top": {"outermost_cations_to_the_electrode's_first_plane_A": 1.7, "that_plane's_buckling_A": 0.15, "outermost_non-metals'_heights_beyond_those_cations_A": {"O": [-0.37]}, "contacts_from_the_film_to_the_electrode": [{"pair": "O–Ru", "per_nm2": 6.8, "shortest_and_mean_A": [2.17, 2.17]}, {"pair": "Pb–O", "per_nm2": 27.1, "shortest_and_mean_A": [2.53, 2.53]}, {"pair": "Pb–Ru", "per_nm2": 27.1, "shortest_and_mean_A": [3.26, 3.26]}, {"pair": "Pb–Sr", "per_nm2": 6.8, "shortest_and_mean_A": [3.9, 3.9]}], "Bader_charge_of_the_electrode's_nearer_half_e_per_nm2": -3.13, "outermost_non-metals'_mean_Bader_charges_e": {"O": -1.17}, "search": "Of 2 structures relaxed on PET-MAD, no other was distinct and low enough to try in DFT."}}, "r²SCAN+rVV10_structure": {"formula": "Pb9O36Ti8Ru4Sr3", "cell_A": [[3.84, 0.0, 0.0], [0.0, 3.84, 0.0], [0.0, 0.0, 49.706]], "atoms_x_y_z_A": "O 0.00 1.92 -6.48; O 1.92 0.00 -6.48; Ru 1.92 1.92 -6.42; O 1.92 1.92 -4.45; Sr 0.00 0.00 -4.33; O 0.00 1.92 -2.44; O 1.92 0.00 -2.44; Ru 1.92 1.92 -2.31; O 1.92 1.92 -0.37; Pb 0.00 0.00 0.00; O 1.92 0.00 1.69; O 0.00 1.92 1.69; Ti 1.92 1.92 1.98; O 1.92 1.92 3.78; Pb 0.00 0.00 4.17; O 1.92 0.00 5.85; O 0.00 1.92 5.85; Ti 1.92 1.92 6.16; O 1.92 1.92 7.96; Pb 0.00 0.00 8.34; O 1.92 0.00 10.02; O 0.00 1.92 10.02; Ti 1.92 1.92 10.33; O 1.92 1.92 12.13; Pb 0.00 0.00 12.51; O 1.92 0.00 14.19; O 0.00 1.92 14.19; Ti 1.92 1.92 14.50; O 1.92 1.92 16.30; Pb 0.00 0.00 16.69; O 1.92 0.00 18.37; O 0.00 1.92 18.37; Ti 1.92 1.92 18.68; O 1.92 1.92 20.48; Pb 0.00 0.00 20.86; O 1.92 0.00 22.54; O 0.00 1.92 22.54; Ti 1.92 1.92 22.85; O 1.92 1.92 24.65; Pb 0.00 0.00 25.03; O 1.92 0.00 26.71; O 0.00 1.92 26.71; Ti 1.92 1.92 27.02; O 1.92 1.92 28.82; Pb 0.00 0.00 29.20; O 1.92 0.00 30.87; O 0.00 1.92 30.87; Ti 1.92 1.92 31.17; O 1.92 1.92 32.99; Pb 0.00 0.00 33.35; O 0.00 1.92 35.01; O 1.92 0.00 35.01; Ru 1.92 1.92 35.15; O 1.92 1.92 37.14; Sr 0.00 0.00 37.26; O 0.00 1.92 39.16; O 1.92 0.00 39.16; Ru 1.92 1.92 39.21; O 1.92 1.92 41.20; Sr 0.00 0.00 41.26"}}, "notes_on_the_results": {"doubts": ["In this stack, spin moves r²SCAN+rVV10's barriers by up to 0.117 eV (5.7% of its gap), and the voltage across the film from -1.544 to -1.410 V (by 9%).", "In this stack, in r²SCAN+rVV10 a band edge at a face is within 0.3 eV of the Fermi level or past it, so carriers may spill into the film and screen it more than they would with the true gap."]}, "run_times": ["r²SCAN+rVV10 relaxation of the film's bulk crystal in VASP, 2 runs (5 atoms): 449 to 538 s each on 32 vCPUs (AMD EPYC).", "r²SCAN+rVV10, PBEsol, LDA, RPBE, TASK band edges of the film's bulk crystal in VASP (5 atoms): 78 s on 32 vCPUs (AMD EPYC).", "r²SCAN+rVV10, HSE06 band edges of the film's bulk crystal in VASP (5 atoms): 762 s on 32 vCPUs (AMD EPYC).", "r²SCAN+rVV10 Berry phases and PBEsol optical permittivity of the film's bulk crystal in VASP (5 atoms): 833 s on 32 vCPUs (AMD EPYC).", "r²SCAN+rVV10 relaxation of an electrode's bulk crystal in VASP (5 atoms): 482 s on 16 vCPUs (AMD EPYC).", "search for an interface's structure with the learned potential PET-MAD, 2 runs (35 atoms): 40 s each on 8 vCPUs (AMD EPYC).", "first relaxation of a capacitor with the learned potential PET-MAD (60 atoms): 21 s on 8 vCPUs (Intel Xeon).", "r²SCAN+rVV10 relaxation of a capacitor in VASP, with steps from PET-MAD (60 atoms): 2,226 s on 32 vCPUs (AMD EPYC).", "r²SCAN+rVV10 single point of a capacitor in VASP, with Bader charges by critic2 (60 atoms): 709 s on 32 vCPUs (AMD EPYC).", "PBEsol, LDA, RPBE single points of a capacitor in VASP (60 atoms): 392 s on 32 vCPUs (AMD EPYC).", "PBEsol single point of a capacitor in VASP (60 atoms): 498 s on 32 vCPUs (Intel Xeon).", "r²SCAN+rVV10 single point of a capacitor with spin in VASP (60 atoms): 1,619 s on 32 vCPUs (AMD EPYC).", "TASK single point of a capacitor in VASP (60 atoms): 442 s on 32 vCPUs (AMD EPYC).", "r²SCAN+rVV10 band edges and Berry phase of a crystal that repeats the film's middle in VASP (5 atoms): 140 s on 32 vCPUs (AMD EPYC)."]}